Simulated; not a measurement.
{"formula": "YCuGa", "space_group": "Pnma", "property": "optical response and colour of a metal", "method": {"name": "r²SCAN", "program": "dft", "known_error": "In our tests on 21 metals, its reflectance near 633 nm missed the measured one by 4 percentage points in the median, but by 19 to 28 in copper, TiN and AuAl₂, and in an earlier test by 38 in VN."}, "notes": ["The spectrum is that of independent particles, without local fields or spin–orbit coupling. The free electrons' damping isn't calculated, but taken as 0.1 eV. The transitions between bands are smeared by 0.1 eV, and their lifetimes, which would smooth peaks and dips, are left out.", "A reflectance is a flat surface's at normal incidence, and the colour is that of its mirror reflection in daylight. They and ε are means over polarisations. The film is free-standing and has that mean ε, and the sunlight is AM1.5G. The sphere is far smaller than the wavelength, and a value for a range is a mean over photon energy.", "r²SCAN puts the filled d bands of Cu too high, so any transitions from them begin too low, in a true metal by some tenths of an eV.", "The lowest plasmon is taken as the first energy at which ε₁ rises through zero with an ε₂ under 2, or under 5 if that zero is sharp. The strongest peak of energy loss can lie far higher. Over 8 eV ε₁ often grazes zero, so the plasmon can be many eV wide, and another zero could have counted. Its energy hasn't been tested against measurement."], "structure": {"cell": {"a": 7.035, "b": 4.332, "c": 7.403}, "sites": [["Y", "4c", 0.0057, 0.25, 0.2144], ["Cu", "4c", 0.2974, 0.25, 0.9173], ["Ga", "4c", 0.2004, 0.25, 0.5862]], "relaxed_in": "r²SCAN", "starting_structure": "a calculated one from the Alexandria database"}, "values": {"unscreened_plasma_energy_of_free_electrons_eV": 3.74, "least_unscreened_plasma_energy_over_polarisations_eV": 3.41, "polarisation_of_plasmon_and_onset": "along b", "lowest_plasmon_eV": 13.67, "interband_onset_eV": null, "reflectance_percent": {"450 nm": 40, "550 nm": 48, "633 nm": 56, "650 nm": 58}, "permittivity_at_633_nm": {"ε1": -6.1, "ε2": 13}, "interband_ε2": {"0.5 eV": 44, "0.75 eV": 42, "1 eV": 32, "1.25 eV": 30, "1.5 eV": 22, "2 eV": 12, "3 eV": 8.3, "5 eV": 8.6}, "plasmonic_quality_−ε1/ε2_at_633_nm": 0.47, "colour_CIELAB": {"L*": 75, "a*": 2, "b*": 10, "C*": 10}, "sunlight_absorbed_by_an_opaque_piece_percent": 43, "daylight_through_a_10_nm_film_percent": 38, "width_of_hyperbolic_range_eV": 0.0, "absorption_of_a_small_sphere_in_water_um2_per_um3": {"400 to 700 nm": 23, "700 to 1350 nm": 6.0}, "mean_interband_ε2_from_800_to_2500_nm": 34}, "ground_state": {"method": "r²SCAN", "program": "dft", "energy_above_hull_meV_per_atom": 0, "magnetic_order": "none"}, "notes_on_the_results": {"notes": ["The free electrons' plasma energy is 3.74 eV (3.4 along a, 4.3 along b and 3.5 along c). The plasmon is given for light polarised along b, where the crystal conducts best. That polarisation's ε₁ first rises through zero at 2.06 eV, but with an ε₂ of 6.5 that is too damped to count as a plasmon. The lowest zero that is sharp, or has little loss, is the plasmon at 13.67 eV.", "Up to 8 eV, the mean ε₂ of the transitions between bands has a local peak of 12 at 4.4 eV. For light polarised along b, the ε₂ of the transitions between bands is already over 1 at 0.3 eV, the lowest energy that is looked at, so no onset is given. A clear window, in which it stays under 1 just above the plasmon, is looked for only where the plasmon lies under 5 eV.", "At 633 nm, by axis, ε is −12 + 15i along a, −2.0 + 6.9i along b and −4.4 + 17i along c. Depending on the polarisation, it reflects 68% along a, 44% along b and 57% along c, a contrast of 25 points by the unrounded values.", "The absorption of a small sphere of it in water has no strong, clear peak between 0.5 and 5 eV, but rises to 63 μm² per μm³ by 5 eV. The sphere's plasmon needs ε₁ near −3.5 and a small ε₂.", "From 2.06 eV to 3.10 eV, ε₁ is negative for one polarisation and positive for another, and that is the widest of several such stretches. But to count as hyperbolic it has to be larger in size than ε₂ in both, and no such range is 0.05 eV wide. Within that stretch it comes nearest at 2.28 eV, where ε is −5.6 + 9.2i along a, 2.9 + 8.2i along b and −2.6 + 13i along c."]}, "run_times": {"this_property": ["r²SCAN single point with independent-particle optics (12 atoms, 240 k-points, 60-point k-mesh for the optics, 174 bands, k·p interpolation between the k-points): 2.5 min on 4 vCPUs (AMD EPYC)."]}}